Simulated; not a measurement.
{"series": "Substitutes for Ga, and its vacancy, at the Lomer edge dislocation (Ga core) in GaAs", "what_changes": "the defect", "about": "These values are gathered from the members' own records, and the series may have further members that aren't given here. A pair of members is compared in the methods that have both. The methods disagree on it if two put it in opposite orders, each by more than any stated margin, and it's otherwise too close to tell if one is within that margin. Signs are counted likewise. A percentage is null where the mean size is within the margin. Agreement between methods doesn't show that they're right.", "quantities": [{"quantity": "the binding energy at the best place found, with the Fermi level at mid-gap unless a note says otherwise, in eV (positive for attraction)", "methods_and_checks": ["Plane-wave PAW DFT, on periodic arrays of dislocations 1 to 4 nm apart. r²SCAN relaxed the structures, and the other methods are single points. This kind of calculation missed its small check against measurements. In Si, r²SCAN binds neutral O 44% and neutral B 90% more strongly than measured, and neutral Au 53% more weakly, though measurements average over sites. A weaker check of sites, mostly against images of nitride alloys, passed with 9 of 10: in eight cases in GaN, AlN and diamond (four from one experiment) r²SCAN puts the solute on the observed side of the core, as its size alone would, and in GaN it picks the dislocation that gathers more Al, but not the one that gathers more Mg. Binding energies in other hosts, and the charge levels, are unchecked."], "members": [{"member": "vacancy", "note": "Its charge is +1 at the core and −2 in the perfect crystal. Its Fermi level is 47% of the way up the gap. In r²SCAN the clean cell would itself take up charge at that Fermi level, so the neutral line isn't the true reference there. Its record lists other doubts.", "r²SCAN": 1.98, "HSE06": 2.37, "dielectric-dependent r²SCAN hybrid": 2.1}, {"member": "Be", "note": "Its charge is −1 at the core and −1 in the perfect crystal. Its Fermi level is 47% of the way up the gap. In r²SCAN the clean cell would itself take up charge at that Fermi level, so the neutral line isn't the true reference there. Its record lists other doubts.", "r²SCAN": -0.04, "HSE06": -0.06, "dielectric-dependent r²SCAN hybrid": -0.04}, {"member": "B", "note": "Its Fermi level is 47% of the way up the gap. In r²SCAN the clean cell would itself take up charge at that Fermi level, so the neutral line isn't the true reference there. Its record lists other doubts.", "r²SCAN": 1.09, "HSE06": 1.13, "dielectric-dependent r²SCAN hybrid": 1.12}, {"member": "C", "note": "Its charge is +1 at the core and +1 in the perfect crystal. Its Fermi level is 47% of the way up the gap. The guest has left its site and is bonded to Ga, as when it changes places with a neighbour, both at the core and in the perfect crystal. In r²SCAN the clean cell would itself take up charge at that Fermi level, so the neutral line isn't the true reference there. Its record lists other doubts.", "r²SCAN": 2.27, "HSE06": 2.37, "dielectric-dependent r²SCAN hybrid": 2.37}, {"member": "Mg", "note": "Its charge is −1 at the core and −1 in the perfect crystal. Its Fermi level is 47% of the way up the gap. In r²SCAN the clean cell would itself take up charge at that Fermi level, so the neutral line isn't the true reference there. Its record lists other doubts.", "r²SCAN": 0.41, "HSE06": 0.42, "dielectric-dependent r²SCAN hybrid": 0.42}, {"member": "Al", "note": "Its Fermi level is 47% of the way up the gap. In r²SCAN the clean cell would itself take up charge at that Fermi level, so the neutral line isn't the true reference there. Its record lists other doubts.", "r²SCAN": 0.02, "HSE06": 0.02, "dielectric-dependent r²SCAN hybrid": 0.02}, {"member": "Si", "note": "Its charge is +1 at the core and +1 in the perfect crystal. Its Fermi level is 47% of the way up the gap. In r²SCAN the clean cell would itself take up charge at that Fermi level, so the neutral line isn't the true reference there. Its record lists other doubts.", "r²SCAN": 1.01, "HSE06": 1.07, "dielectric-dependent r²SCAN hybrid": 1.05}, {"member": "P", "note": "Its charge is +2 at the core and +1 in the perfect crystal. Its Fermi level is 47% of the way up the gap. The guest has left its site and is bonded to Ga, as when it changes places with a neighbour, both at the core and in the perfect crystal. In r²SCAN the clean cell would itself take up charge at that Fermi level, so the neutral line isn't the true reference there. Its record lists other doubts.", "r²SCAN": 2.02, "HSE06": 2.2, "dielectric-dependent r²SCAN hybrid": 2.12}, {"member": "Ti", "note": "Its Fermi level is 47% of the way up the gap. In r²SCAN the clean cell would itself take up charge at that Fermi level, so the neutral line isn't the true reference there. Its record lists other doubts.", "HSE06": 0.53, "dielectric-dependent r²SCAN hybrid": 0.53}, {"member": "Mn", "note": "Its charge is −1 at the core and −1 in the perfect crystal. Its Fermi level is 47% of the way up the gap. In r²SCAN the clean cell would itself take up charge at that Fermi level, so the neutral line isn't the true reference there. Its record lists other doubts.", "r²SCAN": 0.26, "HSE06": 0.32, "dielectric-dependent r²SCAN hybrid": 0.3}, {"member": "Zn", "note": "Its charge is −1 at the core and −1 in the perfect crystal. Its Fermi level is 47% of the way up the gap. In r²SCAN the clean cell would itself take up charge at that Fermi level, so the neutral line isn't the true reference there. Its record lists other doubts.", "r²SCAN": 0.07, "HSE06": 0.08, "dielectric-dependent r²SCAN hybrid": 0.07}, {"member": "Ge", "note": "Its charge is +1 at the core and +1 in the perfect crystal. Its Fermi level is 47% of the way up the gap. In r²SCAN the clean cell would itself take up charge at that Fermi level, so the neutral line isn't the true reference there. Its record lists other doubts.", "r²SCAN": 1.01, "HSE06": 1.05, "dielectric-dependent r²SCAN hybrid": 1.05}, {"member": "As", "note": "Its charge is +2 at the core and +1 in the perfect crystal. Its Fermi level is 47% of the way up the gap. In r²SCAN the clean cell would itself take up charge at that Fermi level, so the neutral line isn't the true reference there. Its record lists other doubts.", "r²SCAN": 1.86, "HSE06": 2.04, "dielectric-dependent r²SCAN hybrid": 1.96}, {"member": "Cd", "note": "Its charge is −1 at the core and −1 in the perfect crystal. Its Fermi level is 47% of the way up the gap. In r²SCAN the clean cell would itself take up charge at that Fermi level, so the neutral line isn't the true reference there. Its record lists other doubts."}, {"member": "Sn", "note": "Its charge is +1 at the core and +1 in the perfect crystal. Its Fermi level is 47% of the way up the gap. In r²SCAN the clean cell would itself take up charge at that Fermi level, so the neutral line isn't the true reference there. Its record lists other doubts.", "r²SCAN": 0.8, "HSE06": 0.84, "dielectric-dependent r²SCAN hybrid": 0.83}]}]}